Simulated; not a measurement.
{"formula": "Sc2MgHf", "space_group": "P4/mmm", "property": "relaxed structure and formation energy", "method": {"name": "r²SCAN", "program": "dft", "known_error": "On alloys and other crystals with few anions or none in our tests, it missed measured formation enthalpies by 0.05 eV per atom and volumes by 1.5% on average. Its competing phases and elements may have used any of our builds. Put on one zero, their energies agreed within 0.13 meV per atom in nine of ten, but about one magnetic run in fifty ended in another state."}, "notes": ["A learned potential took the relaxation's first steps, and DFT finished it. No distortion of lower symmetry was looked for, except any that an order of spins or orbitals brings, so the crystal may be unstable against one.", "The values with spin–orbit coupling rest on a further run, with no atom moved. All the others leave it out.", "The hull is built from a list of measured and predicted phases of these elements, in the same method. Most of those were relaxed by a learned potential and then loosely by DFT, which in a few left the potential's cell as it was.", "In our tests the cohesive energies of 22 transition metals missed by 0.4 eV per atom on average, and a compound carries its elements' errors in proportion.", "The states at the Fermi level are averaged over about 0.1 eV.", "The formation energy is relative to hcp Sc (ferromagnetic in r²SCAN, unlike the real metal; the moments lower that metal by about 40 meV per Sc atom), hcp Mg and hcp Hf.", "Our list of phases has no other structure of this formula, so none was compared."], "values": {"formation_energy_eV_per_atom": -0.018, "energy_above_hull_meV_per_atom": 5, "cohesive_energy_eV_per_atom": 4.05, "band_gap_eV": 0.0, "states_at_fermi_level_per_eV_per_atom": 0.88, "unenhanced_sommerfeld_coefficient_mJ_per_K2_per_mol_of_atoms": 2.06, "density_g_per_cm3": 5.19, "volume_Å3_per_atom": 23.42, "magnetic_order": "none", "formation_energy_with_spin_orbit_eV_per_atom": -0.022, "band_gap_with_spin_orbit_eV": 0.0, "states_at_fermi_level_with_spin_orbit_per_eV_per_atom": 0.88, "dimensions_of_bonding": 3, "is_polar": false, "nearest_neighbours_Å": {"Sc–Hf": 3.15, "Sc–Mg": 3.24}, "neighbours": {"Sc": "4 Hf at 3.15 Å, 4 Mg at 3.24 Å and 4 Sc at 3.25 Å [cuboctahedron]", "Mg": "8 Sc at 3.24 Å and 4 Mg at 3.25 Å [cuboctahedron]", "Hf": "8 Sc at 3.15 Å and 4 Hf at 3.25 Å [cuboctahedron]"}, "lowest_mixture_of_other_formulas": [{"formula": "Sc4Mg3", "space_group": "I4/mmm", "share_of_atoms": 0.583, "formation_energy_eV_per_atom": -0.036, "structure_is_from": "Alexandria"}, {"formula": "ScHf5", "space_group": "P-62m", "share_of_atoms": 0.3, "formation_energy_eV_per_atom": -0.006, "structure_is_from": "the Materials Project"}, {"formula": "Sc", "share_of_atoms": 0.117}], "energy_above_that_mixture_meV_per_atom": 5}, "structure": {"cell": {"a": 3.249, "c": 8.873}, "sites": [["Sc", "2g", 0, 0, 0.2567], ["Mg", "1c", 0.5, 0.5, 0], ["Hf", "1d", 0.5, 0.5, 0.5]], "relaxed_in": "r²SCAN", "before_relaxation": {"source": "a calculated one from the Open Quantum Materials Database", "space_group": "P4/mmm", "cell": {"a": 3.221, "c": 8.872}, "sites": [["Sc", "2g", 0, 0, 0.2578], ["Mg", "1c", 0.5, 0.5, 0], ["Hf", "1d", 0.5, 0.5, 0.5]]}}, "notes_on_the_results": {"notes": ["The relaxed crystal is itself among the listed phases, one from OQMD.", "No lower state came from starting with parallel or opposed spins."]}, "run_times": {"relaxation_and_ground_state": ["The learned potential PET-MAD, first guess at the structure, which DFT may not use (4 atoms): 12 s on 4 vCPUs (Intel Xeon).", "r²SCAN single point, 11 runs: from 6 s (4 atoms, 324 k-points, light settings) to 20 s (8 atoms, 162 k-points, spin-polarised, light settings) on 4 vCPUs (AMD EPYC), summing to 2.2 min.", "r²SCAN relaxation (4 atoms, 384 k-points, 5 steps): 13 s on 4 vCPUs (AMD EPYC).", "r²SCAN relaxation (4 atoms, 2,250 k-points, 4 steps): 10 s on 16 vCPUs (AMD EPYC).", "r²SCAN single point with band energies (4 atoms, 432 k-points, bands at 234 k-points): 12 s on 4 vCPUs (AMD EPYC).", "r²SCAN single point with density of states (4 atoms, 1,600 k-points): 20 s on 4 vCPUs (AMD EPYC).", "r²SCAN+SOC single point with density of states (4 atoms, 1,600 k-points): 18 s on 16 vCPUs (AMD EPYC).", "Together these used 20 vCPU-minutes."]}}